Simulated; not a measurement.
{"formula": "Ba3CaSn2", "space_group": "Ibam", "property": "elastic stiffness", "method": {"name": "r²SCAN, from the stresses under strains of about 1% with the atoms relaxed, at 0 K", "program": "dft", "known_error": "In our tests of r²SCAN on semiconductors and insulators without moments, the bulk modulus was typically 6% from the measured one (167 crystals), and the shear modulus 4%, mostly too high (57). The strained cells have tetrahedra with Blöchl's correction."}, "notes": ["The constants are the independent ones, in Voigt's notation, with x along a and y in the plane of a and b.", "The first three moduli are a polycrystal's, as Hill's means of Reuss's and Voigt's bounds, and they give the sound speeds and the Debye temperature. The hydrostatic bulk modulus is a single crystal's, in the limit of zero pressure. The minimum conductivity is Cahill's estimate of what vibrations alone would carry in the same solid fully disordered, at high temperature, and isn't the crystal's.", "An elastically stable crystal can still have unstable vibrations.", "The values leave out spin–orbit coupling."], "caution": "The crystal's structure or ground state is in some doubt; see the notes after the results.", "structure": {"cell": {"a": 7.947, "b": 17.17, "c": 7.553}, "sites": [["Ba", "4a", 0, 0, 0.25], ["Ba", "8j", 0.2141, 0.3167, 0], ["Ca", "4b", 0.5, 0, 0.25], ["Sn", "8j", 0.2264, 0.6164, 0]], "relaxed_in": "r²SCAN", "starting_structure": "a calculated one from the Alexandria database"}, "values": {"bulk_modulus_GPa": 19.8, "shear_modulus_GPa": 12.0, "young_modulus_GPa": 29.9, "poisson_ratio": 0.25, "elastically_stable": true, "elastic_constants_GPa": {"C11": 23.0, "C12": 18.2, "C13": 7.8, "C22": 43.1, "C23": 18.1, "C33": 39.3, "C44": 12.1, "C55": 17.6, "C66": 14.0}, "density_g_per_cm3": 4.44, "hydrostatic_bulk_modulus_GPa": 18.0, "bulk_modulus_bounds_GPa": [18.0, 21.5], "shear_modulus_bounds_GPa": [11.1, 12.8], "universal_anisotropy_index": 0.96, "bulk_over_shear_modulus": 1.65, "young_moduli_along_x_y_z_GPa": [15.3, 24.8, 31.7], "linear_compressibilities_along_x_y_z_per_TPa": [37.5, -0.26, 18.1], "longitudinal_sound_speed_km_per_s": 2.84, "transverse_sound_speed_km_per_s": 1.64, "mean_sound_speed_km_per_s": 1.82, "debye_temperature_K": 155, "minimum_lattice_thermal_conductivity_W_per_m_K": 0.28}, "ground_state": {"method": "r²SCAN", "program": "dft", "energy_above_hull_meV_per_atom": 58, "magnetic_order": "none"}, "notes_on_the_results": {"notes": ["The remaining notes are on the crystal's structure and ground state.", "In r²SCAN, a gap as narrow as this crystal's is often half the real one, or less."]}, "run_times": {"this_property": ["r²SCAN relaxation in a fixed cell for the elastic constants, 7 runs (12 atoms, 9×9×9 k-mesh): from 27 s (1 step) to 95 s (5 steps) on 16 vCPUs (AMD EPYC), summing to 8.2 min.", "r²SCAN single point for the elastic constants (12 atoms, 9×9×9 k-mesh): 18 s on 16 vCPUs (AMD EPYC).", "Together these used 2.3 vCPU-hours."]}}